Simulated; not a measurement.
{"material": "amorphous SiO₂/largely crystalline HfO₂ with an oxide layer of 75% Ce and 25% Sc", "family": "dipole layers between amorphous silica and largely crystalline hafnia", "design": {"dopant": "Ce", "codopant": "Sc", "share": 25}, "added_cations_1e14_per_cm2": {"Ce": 5.44, "Sc": 1.81}, "method": "Learned potentials made this structure. NEP89 quenched the two films, and PET-MAD relaxed them, and then, with every mass set to 25 u, melted the middle of the stack at 5000 K, held it at 3200 K for 4.5 ps, cooled it to 1400 K in 9 ps and then to 100 K, and relaxed it. r²SCAN at 500 eV (PAW, Γ point, dipole correction) then relaxed it for up to 12 steps, towards 0.12 eV/Å. Atoms tagged 0 stayed where the potentials put them, and those tagged 2 moved as one body. The undoped stacks' and crystalline oxides' values were calculated beforehand in the DFT code, with the same PAW files. A threshold shift is the vacuum step of a blank, which is the same stack with a layer of HfO₂, less this stack's.", "check_against_measurements": "This method missed its check: for six elements, differences between mean shifts were 0.32 V off, where 0.25 was allowed and predicting no change gives 0.44. That supports a large change's direction, and not its size. The other quantities are unchecked. No measured shift was compared for Ce. Measured with Sc alone, in other stacks: −0.05 V for a whole film of its oxide, with fixed charge taken out (Adachi et al., ECS Transactions 11(4), 157, 2007).", "limits": "There is no silicon channel, gate metal or fixed charge, and the layer was put at the interface by hand. The potentials have no explicit long-range electrostatics. PET-MAD's energies favour large dipoles more than r²SCAN's do, so it probably exaggerates differences between layers. The slab's free faces can set its gap. The melt's height is fixed by an assumed volume for each oxide, which the added thickness mostly repeats.", "note": "This is one small glass. Its step scatters from glass to glass by 0.6 to 1.2 V, depending on the layer, so only the mean of many is a prediction. A state's shares are as the DFT code divides it among the atoms, and another division would give other shares.", "zero_of_the_shifts": "The blank only adds HfO₂ to HfO₂, which should shift nothing, yet its vacuum step lies 0.26 ± 0.05 V from that of the stack with no layer, for an unknown cause. So the zero of these shifts is unsure by about that much, and those from the blank were mostly more negative than the measured ones.", "threshold_shift_of_all_cells_V": {"mean": -0.376, "standard_error": 0.057, "cells": 125, "mean_from_the_stack_with_no_layer": -0.111}, "r2SCAN": {"vacuum_step_hafnia_less_silica_eV": -1.182, "slab_gap_eV": 1.241, "highest_filled_state_shares": {"O": 0.95, "Si": 0.0, "Hf": 0.05, "Ce": 0.0, "Sc": 0.0}, "lowest_empty_state_shares": {"O": 0.05, "Si": 0.0, "Hf": 0.0, "Ce": 0.95, "Sc": 0.0}, "threshold_shift_V": -0.246, "largest_force_left_eV_per_angstrom": 0.114, "dopants": {"Ce": {"effective_coordination_number": 4.98, "oxygen_bond_angstrom": 2.239, "share_of_its_oxygens_on_Si": 0.4, "share_of_its_oxygens_on_Hf": 0.6}, "Sc": {"effective_coordination_number": 5.77, "oxygen_bond_angstrom": 2.128, "share_of_its_oxygens_on_Si": 0.2, "share_of_its_oxygens_on_Hf": 0.8}}, "Si_O_Si_bridges": 41, "oxygens_on_one_Si": 14, "O_O_bonds": 0}, "structure_from_the_learned_potentials": {"cell_angstrom": [10.5, 10.5, 29.0], "elements": "O Si Si Si O O O Si O O O Si Si O Si O Si Si Si O Si O O Si O O O Si Si O O O O O Si O O Si O O Si O O O O Si O O Si O O O O Si O Si O O O Si Si O O Si O O O O O O O O O O O O O O O Hf O O O Hf O O O Hf O O Hf O Hf O O O O Hf O O O Hf O O Hf O O Hf Hf Hf O O O Hf O Hf O O O O O Hf Hf Hf Hf O O O Hf Hf O O Hf O O O Hf Hf Hf O Hf O O O O Ce O Ce Sc Ce Ce O O O O O O O O Ce O O Ce Sc O O O", "tags": "00111100000110111001000110100110001110100111110011010100111110001101111012212111111212121221211121122221122121122121221212122111122212221121222111111111111111111111111", "positions_angstrom": [[3.377, 3.662, 5.743], [4.443, 4.417, 6.727], [7.422, 6.896, 8.64], [6.049, 2.53, 10.616], [4.985, 6.408, 20.255], [1.051, 5.565, 11.442], [4.053, 10.207, 8.192], [3.452, 9.07, 7.189], [10.32, 10.194, 5.557], [0.429, 7.787, 6.84], [9.6, 4.135, 7.054], [2.866, 5.278, 14.599], [5.092, 10.471, 9.374], [0.727, 4.237, 5.099], [5.266, 1.189, 13.354], [5.102, 1.534, 9.797], [0.543, 7.097, 11.213], [1.226, 7.245, 8.188], [0.24, 4.218, 8.173], [1.373, 2.922, 12.058], [5.361, 7.169, 6.671], [0.87, 9.965, 8.011], [9.397, 2.346, 5.066], [7.857, 9.474, 9.498], [0.789, 1.139, 9.996], [4.699, 8.564, 6.285], [7.572, 2.578, 10.064], [9.644, 3.925, 5.468], [10.428, 0.563, 8.687], [1.334, 8.112, 12.175], [9.104, 10.486, 9.411], [4.219, 6.012, 6.604], [7.773, 5.666, 7.699], [6.551, 6.678, 5.679], [0.576, 1.572, 11.595], [5.513, 4.043, 10.511], [10.043, 3.666, 9.521], [0.819, 9.331, 6.511], [3.313, 7.796, 17.592], [2.749, 7.837, 8.026], [1.814, 3.294, 5.946], [8.36, 8.193, 8.571], [0.861, 0.481, 12.776], [3.023, 4.801, 13.021], [6.242, 10.411, 13.572], [2.06, 4.346, 11.771], [6.019, 4.172, 6.334], [0.948, 5.666, 8.284], [7.284, 9.725, 14.601], [5.932, 2.192, 12.217], [9.992, 1.498, 7.433], [9.452, 7.032, 11.591], [1.41, 1.772, 5.535], [4.204, 4.674, 9.757], [2.364, 9.515, 6.06], [7.235, 5.285, 6.189], [6.954, 6.262, 12.599], [2.902, 4.037, 10.445], [0.709, 7.66, 9.685], [8.946, 3.214, 10.657], [8.168, 6.072, 11.532], [4.112, 3.984, 8.252], [5.928, 7.349, 8.199], [10.37, 1.303, 5.852], [7.332, 6.319, 10.136], [9.523, 2.07, 11.629], [1.483, 3.366, 7.544], [6.654, 8.299, 15.141], [6.58, 10.185, 8.786], [8.623, 4.533, 11.504], [4.299, 6.242, 10.118], [8.346, 4.826, 5.073], [1.822, 9.156, 19.163], [3.359, 5.329, 22.117], [10.358, 0.078, 22.114], [8.59, 1.517, 20.333], [6.858, 7.856, 21.926], [9.312, 8.656, 16.371], [2.432, 3.393, 18.365], [3.403, 7.788, 19.656], [0.064, 7.052, 18.14], [1.673, 1.288, 20.228], [9.277, 6.268, 15.174], [10.359, 3.855, 23.502], [7.947, 3.771, 13.975], [8.607, 2.562, 23.874], [10.024, 0.668, 17.508], [1.608, 1.192, 22.396], [3.799, 0.648, 13.036], [5.108, 7.814, 23.882], [3.359, 3.854, 23.499], [2.578, 3.931, 15.442], [5.11, 1.191, 22.396], [4.215, 9.631, 15.939], [1.648, 6.707, 20.303], [8.371, 5.426, 17.506], [3.357, 2.603, 21.913], [8.397, 9.974, 17.701], [1.742, 1.083, 16.199], [1.612, 5.002, 23.933], [3.358, 0.076, 22.111], [8.608, 6.447, 22.414], [1.608, 2.561, 23.867], [5.247, 3.082, 18.392], [0.336, 7.08, 16.089], [8.609, 10.258, 23.93], [10.359, 5.331, 22.121], [6.526, 7.605, 19.749], [10.358, 9.111, 23.509], [1.332, 3.133, 16.712], [0.258, 4.889, 16.745], [5.109, 2.56, 23.868], [10.351, 2.607, 21.915], [8.849, 4.242, 15.72], [5.109, 5.0, 23.932], [0.157, 8.118, 19.805], [10.35, 7.858, 21.927], [8.606, 7.815, 23.888], [10.119, 2.629, 15.482], [6.857, 2.604, 21.914], [5.114, 1.46, 20.382], [8.608, 1.194, 22.399], [6.817, 2.314, 19.806], [5.111, 6.443, 22.41], [6.86, 3.854, 23.502], [7.51, 8.286, 18.16], [6.942, 0.817, 18.385], [8.79, 9.897, 14.032], [2.62, 9.819, 17.086], [3.359, 9.11, 23.506], [6.861, 5.33, 22.118], [1.61, 10.257, 23.927], [10.333, 1.213, 19.438], [5.108, 10.256, 23.928], [1.606, 7.815, 23.88], [8.61, 5.002, 23.934], [6.44, 4.649, 17.721], [3.386, 2.148, 19.511], [6.859, 9.109, 23.508], [3.686, 0.802, 18.068], [1.609, 6.444, 22.41], [6.86, 0.076, 22.114], [3.356, 7.854, 21.925], [10.274, 3.043, 18.61], [1.33, 9.021, 15.618], [2.62, 9.368, 13.26], [5.294, 2.193, 14.661], [9.779, 5.035, 19.083], [4.756, 7.576, 16.133], [5.593, 1.395, 16.749], [10.373, 0.415, 15.087], [4.337, 5.867, 15.009], [7.291, 8.908, 10.895], [5.829, 6.6, 17.668], [5.08, 8.9, 19.678], [7.348, 0.161, 15.975], [4.2, 8.064, 13.041], [8.719, 6.74, 20.233], [9.503, 9.723, 19.493], [6.11, 4.47, 13.866], [6.808, 5.378, 15.639], [7.263, 3.108, 16.652], [5.428, 7.721, 11.31], [7.802, 7.153, 16.372], [1.784, 6.441, 14.847], [7.446, 4.185, 19.437], [4.592, 9.542, 10.6]]}, "structure_after_r2SCAN": {"cell_angstrom": [10.5, 10.5, 29.0], "elements": "O Si Si Si O O O Si O O O Si Si O Si O Si Si Si O Si O O Si O O O Si Si O O O O O Si O O Si O O Si O O O O Si O O Si O O O O Si O Si O O O Si Si O O Si O O O O O O O O O O O O O O O Hf O O O Hf O O O Hf O O Hf O Hf O O O O Hf O O O Hf O O Hf O O Hf Hf Hf O O O Hf O Hf O O O O O Hf Hf Hf Hf O O O Hf Hf O O Hf O O O Hf Hf Hf O Hf O O O O Ce O Ce Sc Ce Ce O O O O O O O O Ce O O Ce Sc O O O", "tags": "00111100000110111001000110100110001110100111110011010100111110001101111012212111111212121221211121122221122121122121221212122111122212221121222111111111111111111111111", "positions_angstrom": [[3.377, 3.662, 5.743], [4.443, 4.417, 6.727], [7.426, 6.908, 8.619], [6.03, 2.578, 10.512], [4.979, 6.354, 19.906], [1.007, 5.618, 11.449], [4.053, 10.207, 8.192], [3.452, 9.07, 7.189], [10.32, 10.194, 5.557], [0.429, 7.787, 6.84], [9.6, 4.135, 7.054], [2.895, 5.206, 14.431], [5.098, 10.495, 9.354], [0.727, 4.237, 5.099], [5.206, 1.205, 13.168], [5.093, 1.579, 9.696], [0.532, 7.156, 11.205], [1.226, 7.245, 8.188], [0.24, 4.218, 8.173], [1.298, 2.971, 12.02], [5.361, 7.169, 6.671], [0.87, 9.965, 8.011], [9.397, 2.346, 5.066], [7.866, 9.479, 9.487], [0.787, 1.166, 9.974], [4.699, 8.564, 6.285], [7.542, 2.709, 9.962], [9.644, 3.925, 5.468], [10.428, 0.563, 8.687], [1.345, 8.172, 12.148], [9.109, 10.491, 9.425], [4.219, 6.012, 6.604], [7.773, 5.666, 7.699], [6.551, 6.678, 5.679], [0.529, 1.61, 11.549], [5.41, 4.064, 10.568], [10.057, 3.68, 9.523], [0.819, 9.331, 6.511], [3.325, 7.779, 17.276], [2.749, 7.837, 8.026], [1.814, 3.294, 5.946], [8.363, 8.205, 8.553], [0.821, 0.511, 12.717], [3.071, 4.781, 12.848], [6.106, 10.385, 13.413], [1.999, 4.372, 11.678], [6.019, 4.172, 6.334], [0.948, 5.666, 8.284], [7.242, 9.713, 14.347], [5.993, 2.156, 12.088], [9.992, 1.498, 7.433], [9.44, 7.111, 11.584], [1.41, 1.772, 5.535], [4.139, 4.697, 9.733], [2.364, 9.515, 6.06], [7.235, 5.285, 6.189], [6.953, 6.307, 12.552], [2.778, 4.08, 10.317], [0.694, 7.681, 9.671], [8.924, 3.263, 10.616], [8.178, 6.129, 11.498], [4.112, 3.984, 8.252], [5.928, 7.349, 8.199], [10.37, 1.303, 5.852], [7.324, 6.339, 10.114], [9.464, 2.081, 11.567], [1.483, 3.366, 7.544], [6.622, 8.292, 14.902], [6.589, 10.198, 8.787], [8.642, 4.595, 11.463], [4.258, 6.26, 10.082], [8.346, 4.826, 5.073], [1.822, 9.128, 18.845], [3.38, 5.299, 21.797], [10.379, 0.048, 21.794], [8.6, 1.499, 20.016], [6.879, 7.826, 21.607], [9.296, 8.668, 16.046], [2.425, 3.392, 18.103], [3.403, 7.725, 19.335], [0.057, 7.039, 17.819], [1.7, 1.258, 19.92], [9.292, 6.234, 14.901], [10.38, 3.825, 23.183], [7.906, 3.652, 13.752], [8.628, 2.531, 23.554], [10.047, 0.606, 17.242], [1.629, 1.162, 22.077], [3.728, 0.756, 12.797], [5.129, 7.784, 23.563], [3.38, 3.824, 23.18], [2.544, 3.851, 15.214], [5.131, 1.161, 22.077], [4.128, 9.628, 15.606], [1.654, 6.673, 19.976], [8.356, 5.412, 17.229], [3.378, 2.572, 21.594], [8.402, 9.946, 17.442], [1.729, 1.037, 15.934], [1.633, 4.971, 23.614], [3.379, 0.046, 21.791], [8.629, 6.417, 22.094], [1.629, 2.531, 23.548], [5.227, 3.07, 18.1], [0.338, 7.078, 15.804], [8.63, 10.228, 23.611], [10.38, 5.301, 21.802], [6.511, 7.572, 19.428], [10.378, 9.081, 23.19], [1.294, 3.052, 16.477], [0.231, 4.835, 16.503], [5.13, 2.53, 23.549], [10.372, 2.576, 21.596], [8.836, 4.206, 15.457], [5.13, 4.97, 23.613], [0.149, 8.084, 19.508], [10.37, 7.828, 21.608], [8.627, 7.785, 23.569], [10.074, 2.572, 15.251], [6.878, 2.574, 21.594], [5.134, 1.437, 20.059], [8.629, 1.164, 22.08], [6.836, 2.304, 19.51], [5.132, 6.413, 22.091], [6.881, 3.823, 23.182], [7.567, 8.247, 17.894], [6.937, 0.773, 18.105], [8.7, 9.872, 13.693], [2.581, 9.81, 16.843], [3.38, 9.079, 23.186], [6.882, 5.299, 21.799], [1.631, 10.226, 23.608], [10.353, 1.162, 19.171], [5.128, 10.226, 23.609], [1.627, 7.785, 23.561], [8.631, 4.972, 23.615], [6.416, 4.648, 17.441], [3.397, 2.148, 19.234], [6.88, 9.079, 23.189], [3.695, 0.783, 17.778], [1.63, 6.414, 22.091], [6.88, 0.046, 21.794], [3.377, 7.824, 21.606], [10.296, 2.975, 18.3], [1.318, 9.004, 15.338], [2.68, 9.405, 13.239], [5.231, 2.208, 14.472], [9.801, 4.994, 18.761], [4.722, 7.576, 15.784], [5.58, 1.364, 16.513], [10.284, 0.364, 14.838], [4.381, 5.721, 14.863], [7.288, 8.898, 10.874], [5.852, 6.623, 17.342], [5.079, 8.854, 19.362], [7.376, 0.15, 15.708], [4.216, 8.019, 13.078], [8.795, 6.695, 19.918], [9.507, 9.692, 19.222], [6.088, 4.418, 13.623], [6.845, 5.335, 15.367], [7.248, 3.084, 16.411], [5.42, 7.729, 11.284], [7.804, 7.133, 16.093], [1.857, 6.401, 14.686], [7.436, 4.181, 19.143], [4.628, 9.586, 10.609]]}, "run_times": ["melt and quench of 2 cells with the learned potential PET-MAD, 64 runs (167 atoms): 2,553 to 7,236 s each on 4 vCPUs (AMD EPYC, Intel Xeon).", "r²SCAN relaxation, 128 runs (167 atoms): 514 to 8,829 s each on 16 vCPUs (AMD EPYC, Intel Xeon).", "HSE06 single point, 4 runs (167 atoms): 463 to 1,348 s each on 16 vCPUs (AMD EPYC, Intel Xeon)."]}